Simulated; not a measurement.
{"formula": "Mg3Au4", "space_group": "I4/mmm", "property": "optical response and colour of a metal", "method": {"name": "r²SCAN", "program": "dft", "known_error": "In our tests on 21 metals, its reflectance near 633 nm missed the measured one by 4 percentage points in the median, but by 19 to 28 in copper, TiN and AuAl₂, and in an earlier test by 38 in VN."}, "notes": ["The spectrum is that of independent particles, without local fields or spin–orbit coupling. The free electrons' damping isn't calculated, but taken as 0.1 eV. The transitions between bands are smeared by 0.1 eV, and their lifetimes, which would smooth peaks and dips, are left out.", "A reflectance is a flat surface's at normal incidence, and the colour is that of its mirror reflection in daylight. They and ε are means over polarisations. The film is free-standing and has that mean ε, and the sunlight is AM1.5G. The sphere is far smaller than the wavelength, and a value for a range is a mean over photon energy.", "r²SCAN puts the filled d bands of Au too high, so any transitions from them begin too low, in a true metal by some tenths of an eV.", "The lowest plasmon is taken as the first energy at which ε₁ rises through zero with an ε₂ under 2, or under 5 if that zero is sharp."], "values": {"unscreened_plasma_energy_of_free_electrons_eV": 7.65, "least_unscreened_plasma_energy_over_polarisations_eV": 7.47, "polarisation_of_plasmon_and_onset": "none, as they are those of the mean ε", "lowest_plasmon_eV": null, "interband_onset_eV": null, "reflectance_percent": {"450 nm": 81, "550 nm": 80, "633 nm": 82, "650 nm": 83}, "permittivity_at_633_nm": {"ε1": -21, "ε2": 12}, "interband_ε2": {"0.5 eV": 75, "0.75 eV": 54, "1 eV": 34, "1.25 eV": 27, "1.5 eV": 22, "2 eV": 11, "3 eV": 3.5, "5 eV": 4.0}, "plasmonic_quality_−ε1/ε2_at_633_nm": 1.8, "colour_CIELAB": {"L*": 92, "a*": 1, "b*": 0, "C*": 1}, "sunlight_absorbed_by_an_opaque_piece_percent": 17, "daylight_through_a_10_nm_film_percent": 27, "width_of_hyperbolic_range_eV": 0.0, "absorption_of_a_small_sphere_in_water_um2_per_um3": {"400 to 700 nm": 13, "700 to 1350 nm": 2.0}, "mean_interband_ε2_from_800_to_2500_nm": 40}, "structure": {"cell": {"a": 3.38, "c": 21.446}, "sites": [["Mg", "2a", 0, 0, 0], ["Mg", "4e", 0, 0, 0.1461], ["Au", "4e", 0, 0, 0.2888], ["Au", "4e", 0, 0, 0.4283]], "relaxed_in": "r²SCAN", "starting_structure": "a guess, made by putting other elements into another crystal's structure, and relaxing or resizing it with learned potentials"}, "ground_state": {"method": "r²SCAN", "program": "dft", "energy_above_hull_meV_per_atom": 8, "magnetic_order": "none"}, "notes_on_the_results": {"notes": ["The free electrons' plasma energy is 7.65 eV (7.7 across c and 7.5 along c). The mean ε₁ first rises through zero at 7.65 eV, but with an ε₂ of 2.4 that is too damped to count as a plasmon. With such a loss a zero counts only if its width is under a fifth of its energy, and this one's width is more than that energy. The mean ε has no plasmon up to 21 eV.", "Up to 8 eV, the mean ε₂ of the transitions between bands has a local peak of 4.3 at 4.4 eV. It is already over 1 at 0.3 eV, the lowest energy that is looked at, so no onset is given.", "At 633 nm, depending on the polarisation, it reflects 85% across c and 76% along c, a contrast of 9 points.", "Between 0.5 and 5 eV, a small sphere of it in water absorbs with its most prominent peak at 3.74 eV, where its cross-section for each volume is 135 μm² per μm³ and ε is −3.7 + 2.4i for the polarisation that absorbs most. The sphere's plasmon needs ε₁ near −3.5 and a small ε₂.", "From 7.54 eV to 7.72 eV, ε₁ is negative for one polarisation and positive for another. But to count as hyperbolic it has to be larger in size than ε₂ in both, and no such range is 0.05 eV wide. Within that stretch it comes nearest at 7.60 eV, where ε is −0.06 + 2.5i across c and 0.06 + 2.3i along c."]}, "run_times": {"this_property": ["r²SCAN single point with independent-particle optics (7 atoms, 484 k-points, 242-point k-mesh for the optics, 92 bands, k·p interpolation between the k-points): 66 s on 4 vCPUs (AMD EPYC)."]}}